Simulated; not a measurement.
{"formula": "CuBS2", "space_group": "I-42d", "property": "point defect", "of": {"defect": "interstitial B"}, "method": {"name": "r²SCAN supercell at one k-point, searched from several starting structures in PBEsol, corrected for its size, and set against HSE06's band edges", "program": "VASP 6.6.1, with our DFT code for the band edges and the permittivity, and pydefect 0.10.1 for the correction", "known_error": "This sort of defect wasn't checked systematically, but donors' levels deeper than 0.1 eV were 0.4 eV from measured ones on average, and anion vacancies' 0.6 eV; formation energies were 0.5 eV off for Schottky and Frenkel pairs, nearly all in halides, and a like calculation of neutral oxygen vacancies was 0.8 eV off."}, "notes": ["The remaining notes are on the crystal's structure and ground state.", "r²SCAN puts Cu's and Ag's filled d levels too high, so such a compound's gap is typically 0.6 to 1.1 eV too narrow, and can close."], "caution": "Some of these results are doubtful; see the notes after them.", "values": {"host_band_gap_eV": 2.77, "stable_charges": [1, -1], "further_charges_may_be_stable": true, "transition_levels": [{"charges": "+1/-1", "above_valence_band_eV": 1.67, "below_conduction_band_eV": 1.09}], "formation_energy_with_fermi_level_at_valence_band_top_eV": {"+3": 3.03, "+1": 2.13, "0": 3.99, "-1": 5.47, "-2": 8.38, "-3": 11.17}, "formation_energy_with_fermi_level_in_mid_gap_eV": 3.51, "growth_for_these_energies": {"favours_the_defect": "most", "chemical_potentials_from_elements_at_0_K_eV": {"B": -0.3}, "in_equilibrium_with": ["solid CuB₄S₂ from our own calculations"]}, "opposite_growth": {"chemical_potentials_from_elements_at_0_K_eV": {"B": -0.71}, "in_equilibrium_with": ["solid B₂S₃ from our own calculations", "solid Cu₃BS₄ from Alexandria"], "adds_to_formation_energy_eV": 0.41}, "capture_of_a_carrier": {"charge_before": -1, "captures": "hole", "zero_phonon_line_eV": 1.48, "relaxation_energy_eV": 0.1, "mean_phonon_energy_meV": null, "huang_rhys_factor": null, "classical_barrier_to_nonradiative_capture_eV": null, "emission_peak_if_radiative_eV": 1.38, "emission_width_at_300_K_eV": 0.17}}, "structure": {"cell": {"a": 4.988, "c": 9.042}, "sites": [["Cu", "4a", 0, 0, 0], ["B", "4b", 0, 0, 0.5], ["S", "8d", 0.303, 0.25, 0.125]], "relaxed_in": "r²SCAN", "starting_structure": "a calculated one from the Materials Project"}, "ground_state": {"method": "r²SCAN", "program": "our DFT code", "energy_above_hull_meV_per_atom": 0, "magnetic_order": "none"}, "notes_on_the_results": {"notes": ["Charges from +3 to −3 were calculated, in a supercell of 64 atoms whose images lie 10.0 Å apart. There, at one mean-value k-point, away from Γ, VASP relaxed about 46 defect structures with PBEsol, and then, with r²SCAN, the best at each charge that the defect held. A relaxation stops, often at its first step in the second functional, once it is predicted to gain under 4 meV more in the first or 8 meV in the second, and that gain is counted. One that runs out of steps may have up to 50 meV left. The size correction (after Kumagai and Oba) uses a static permittivity of 9.0 to 9.2 by axis.", "Aligned by the mean electrostatic potential, HSE06's valence-band top lies 0.72 eV below r²SCAN's, and its conduction-band bottom 0.08 eV above r²SCAN's, whose gap is 1.97 eV with the supercell's settings. Unless it is said below, a deep level stays put while those edges move, so its depth changes by that edge's shift.", "The level (+1/−1) takes more than one electron at once (negative U), and there the charge 0 lies 0.19 eV higher.", "At a charge of +1, it has 1 B at 1.60 Å and 2 S at 1.76 to 1.85 Å, and one B atom has moved 0.8 Å away from it. At a charge of −1, it has 2 B at 1.69 Å and 1 S at 1.72 Å, and one S atom has moved 1.2 Å away from it.", "At a charge of −3 it or the atoms near it can rearrange, but the best such structure that was found misses being stable by 0.17 eV where it comes nearest: it has 2 B at 1.57 to 1.64 Å, 1 S at 1.75 Å and 1 Cu at 2.18 Å, and one B atom has moved 1.5 Å towards it.", "From its element at 0 K, whatever else that would form, it costs 0.30 eV less.", "At a charge of −1 the defect can capture a hole from the valence-band top, which frees 1.48 eV. The atoms then move, and give 0.10 eV to phonons, so the emission peaks at 1.38 eV. Of that relaxation, 0.04 eV is the correction for the cell's size, mostly for the ions' polarisation beyond it. The motion and its forces are only those within the cell. They relax too little within the cell for the phonons' energy to be told from noise, but by a classical estimate the band is 0.17 eV wide at half its height at 300 K. As it came, that energy is 46 meV, for a Huang–Rhys factor of 2.2, which is only for information. The two states' parabolas cross 4.7 eV up, which is the classical barrier to capture without light. Any error in HSE06's gap passes into these energies. This capture is at the level (0/−1), 1.48 eV above the valence-band top and 1.28 eV below the conduction-band bottom. That isn't among the levels above, since the state at a charge of 0 misses being stable by 0.19 eV where it comes nearest. In that state, with one unpaired electron and 41% of the atoms' spin on one S, it has 2 B at 1.71 Å and 1 S at 1.71 Å, and one S atom has moved 1.1 Å away from it. With so little relaxation the barrier can't be told from noise either. In our tests in GaN, this method's emission peaks were 0.15 to 0.9 eV too low.", "Where this defect's charge is −2 or −3, an atom has left its site, or a carrier lies some way off, so the defect has no clear centre. The size correction's point charge is then put at whichever of several places, among the defect's parts, makes the correction largest. One point charge describes so extended a defect only roughly, so those energies and their levels are less sure.", "With the Fermi level at the valence-band top, the formation energy is 3.19 eV at a charge of +2. By these runs that charge is never stable, and in a larger cell the defect may not keep it.", "The size correction reaches 1.9 eV, so the energy at a charge of +3 and −3 is less sure. Each charge's spin was chosen in PBEsol, at a k-point that splits degenerate levels, so a higher one may be the true one. Only its likeliest places were calculated, so a lower one may have been missed. Only the nearest neighbours are listed, so longer bonds may be left out. HSE06 often makes so wide a gap too narrow, by a few tenths of an eV or, in the widest, by over 2 eV, so levels may lie further from one edge or both than is given, and one just inside the true gap may be missed. The edges' error also passes into the formation energies of charged states, and of those with a shallow or localised carrier.", "The search started with this B in the crystal's open spaces, in a bond, and sharing a site with an atom of each element, though the outermost charges may have begun only in the open spaces. Where that left a charge with several likely forms, r²SCAN relaxed each, and chose among them. A lower form that none of the starts leads to isn't ruled out."]}, "run_times": {"this_property": ["Our DFT code, r²SCAN single point (8 atoms, 75 k-points): 4 s on 4 vCPUs (AMD EPYC).", "Our DFT code, HSE06 single point with band energies (8 atoms, 75 k-points, bands at 2 k-points): 20 s on 16 vCPUs (AMD EPYC).", "Our DFT code, r²SCAN single point with band energies (8 atoms, 6×6×6 k-mesh, bands at 4 k-points): 6 s on 4 vCPUs (AMD EPYC).", "Our DFT code, r²SCAN DFPT Γ-point phonons, permittivity and Born charges with their ground state (8 atoms, 128 k-points, 128-point k-mesh for the density and further k-points of its own for the field's response): 12 s on 16 vCPUs (AMD EPYC).", "pydefect, finite-size charge corrections, 52 runs: 2 to 4 s each on 4 vCPUs, summing to 2.3 min.", "Its runs, timed or not, include those on the perfect crystal, and any on an element, but not those behind its hull of competing phases."]}}